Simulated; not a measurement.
{"formula": "WNi4Cu", "space_group": "C2/m", "property": "relaxed structure and formation energy", "method": {"name": "r²SCAN", "program": "dft", "known_error": "On magnetic metals in our tests, it missed measured formation enthalpies by 0.08 eV per atom and volumes by 2% on average. Its competing phases and elements may have used any of our builds. Put on one zero, their energies agreed within 0.13 meV per atom in nine of ten, but about one magnetic run in fifty ended in another state."}, "notes": ["A learned potential took the relaxation's first steps, and DFT finished it. No distortion of lower symmetry was looked for, except any that an order of spins or orbitals brings, so the crystal may be unstable against one.", "The values with spin–orbit coupling rest on a further run, with no atom moved and the spins started along c. All the others leave it out.", "The hull is built from a list of measured and predicted phases of these elements, in the same method. Most of those were relaxed by a learned potential and then loosely by DFT, which in a few left the potential's cell as it was.", "In our tests the cohesive energies of 22 transition metals missed by 0.4 eV per atom on average, and a compound carries its elements' errors in proportion.", "The states at the Fermi level are averaged over about 0.1 eV.", "A label such as Ni1 counts that element's sites, in the structure's order.", "The formation energy is relative to bcc W, ferromagnetic fcc Ni and fcc Cu.", "Our list of phases has no other structure of this formula, so none was compared."], "caution": "Some of these results are doubtful; see the notes after them.", "structure": {"cell": {"a": 4.361, "b": 7.57, "c": 4.362, "beta": 107.89}, "sites": [["W", "2a", 0, 0, 0], ["Ni", "4g", 0, 0.3341, 0], ["Ni", "4h", 0, 0.1668, 0.5], ["Cu", "2d", 0, 0.5, 0.5]], "relaxed_in": "r²SCAN", "before_relaxation": {"source": "a calculated one from the Alexandria database", "space_group": "C2/m", "cell": {"a": 4.414, "b": 7.654, "c": 4.41, "beta": 107.94}, "sites": [["W", "2a", 0, 0, 0], ["Ni", "4g", 0, 0.334, 0], ["Ni", "4h", 0, 0.1665, 0.5], ["Cu", "2d", 0, 0.5, 0.5]]}}, "values": {"formation_energy_eV_per_atom": 0.039, "energy_above_hull_meV_per_atom": 91, "cohesive_energy_eV_per_atom": 5.04, "band_gap_eV": 0.0, "states_at_fermi_level_per_eV_per_atom": 0.84, "unenhanced_sommerfeld_coefficient_mJ_per_K2_per_mol_of_atoms": 1.98, "density_g_per_cm3": 11.69, "volume_Å3_per_atom": 11.42, "magnetic_order": "ferromagnetic", "kind_of_order_is_decided_in_this_method": false, "net_moment_μB_per_formula_unit": 0.58, "formation_energy_with_spin_orbit_eV_per_atom": 0.043, "band_gap_with_spin_orbit_eV": 0.0, "states_at_fermi_level_with_spin_orbit_per_eV_per_atom": 0.87, "dimensions_of_bonding": 3, "is_polar": false, "nearest_neighbours_Å": {"Ni–Ni": 2.51, "Ni–Cu": 2.52, "W–Ni": 2.52}, "neighbours": {"W": "10 Ni (8 at 2.52 and 2 at 2.53 Å) and 2 Cu at 2.57 Å [cuboctahedron]", "Ni1": "7 Ni at 2.51 to 2.57 Å, 3 W (2 at 2.52 and 1 at 2.53 Å) and 2 Cu at 2.52 Å [cuboctahedron]", "Ni2": "7 Ni (4 at 2.52, 1 at 2.53 and 2 at 2.57 Å), 3 Cu at 2.52 Å and 2 W at 2.52 Å [cuboctahedron]", "Cu": "10 Ni at 2.52 Å and 2 W at 2.57 Å [cuboctahedron]"}, "lowest_mixture_of_other_formulas": [{"formula": "WNi4", "space_group": "I4/m", "share_of_atoms": 0.833, "formation_energy_eV_per_atom": -0.061, "structure_is_from": "the Materials Project"}, {"formula": "Cu", "share_of_atoms": 0.167}], "energy_above_that_mixture_meV_per_atom": 91}, "notes_on_the_results": {"notes": ["The magnetic order is undecided, since the lowest states are too close to rank with confidence. DFT often gives a metal weak moments that the real one lacks, so this one's may not be real."]}, "run_times": {"relaxation_and_ground_state": ["The learned potential PET-OMat, first guess at the structure, which DFT may not use (6 atoms): 7 s on 4 vCPUs (Intel Xeon).", "r²SCAN single point, 5 runs (6 atoms): from 16 s (8×8×8 k-mesh, light settings) to 47 s (8×8×8 k-mesh, spin-polarised, light settings) on 4 vCPUs (Intel Xeon), summing to 2.4 min.", "r²SCAN single point, 11 runs (spin-polarised): from 9 s to 29 s (both of those: 12 atoms, 256 k-points, light settings) on 16 vCPUs, summing to 3.0 min.", "r²SCAN relaxation, 2 runs (6 atoms): 22 s (1,440 k-points, 4 steps) and 32 s (525 k-points, spin-polarised, 6 steps) on 16 vCPUs (Intel Xeon).", "r²SCAN single point with band energies, 2 runs (6 atoms, 1,440 k-points, bands at 470 k-points, spin-polarised): 18 to 31 s each on 16 vCPUs.", "r²SCAN single point with density of states (6 atoms, 288 k-points, 2,304-point k-mesh for the density of states, spin-polarised): 16 s on 16 vCPUs (Intel Xeon).", "r²SCAN+SOC single point with density of states (6 atoms, 288 k-points, 2,304-point k-mesh for the density of states): 68 s on 16 vCPUs (Intel Xeon).", "Together these used 1.8 vCPU-hours."]}}